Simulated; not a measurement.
{"formula": "Zr2Ga2Al", "space_group": "P4/mbm", "property": "relaxed structure and formation energy", "method": {"name": "r²SCAN", "program": "dft", "known_error": "On alloys and other crystals with few anions or none in our tests, it missed measured formation enthalpies by 0.05 eV per atom and volumes by 1.5% on average. Its competing phases and elements may have used any of our builds. Put on one zero, their energies agreed within 0.13 meV per atom in nine of ten, but about one magnetic run in fifty ended in another state."}, "notes": ["A learned potential took the relaxation's first steps, and DFT finished it. No distortion of lower symmetry was looked for, except any that an order of spins or orbitals brings, so the crystal may be unstable against one.", "The hull is built from a list of measured and predicted phases of these elements, in the same method. Most of those were relaxed by a learned potential and then loosely by DFT, which in a few left the potential's cell as it was.", "In our tests the cohesive energies of 22 transition metals missed by 0.4 eV per atom on average, and a compound carries its elements' errors in proportion.", "The states at the Fermi level are averaged over about 0.1 eV.", "The formation energy is relative to ω-Zr (lower in r²SCAN than its usual form), α-Ga and fcc Al."], "structure": {"cell": {"a": 6.72, "c": 4.049}, "sites": [["Zr", "4g", 0.177, 0.677, 0], ["Ga", "4h", 0.3721, 0.8721, 0.5], ["Al", "2b", 0, 0, 0.5]], "relaxed_in": "r²SCAN", "before_relaxation": {"source": "a calculated one from the Alexandria database", "space_group": "P4/mbm", "cell": {"a": 6.76, "c": 4.066}, "sites": [["Zr", "4g", 0.1765, 0.6765, 0], ["Ga", "4h", 0.3716, 0.8716, 0.5], ["Al", "2b", 0, 0, 0.5]]}}, "values": {"formation_energy_eV_per_atom": -0.642, "energy_above_hull_meV_per_atom": 39, "cohesive_energy_eV_per_atom": 4.77, "band_gap_eV": 0.0, "states_at_fermi_level_per_eV_per_atom": 0.31, "unenhanced_sommerfeld_coefficient_mJ_per_K2_per_mol_of_atoms": 0.74, "density_g_per_cm3": 6.34, "volume_Å3_per_atom": 18.29, "magnetic_order": "none", "dimensions_of_bonding": 3, "is_polar": false, "nearest_neighbours_Å": {"Ga–Ga": 2.43, "Ga–Al": 2.64, "Zr–Ga": 2.75}, "neighbours": {"Zr": "6 Ga (2 at 2.75 and 4 at 2.90 Å), 4 Al at 3.20 Å and 5 Zr (1 at 3.36 and 4 at 3.50 Å)", "Ga": "1 Ga at 2.43 Å, 2 Al at 2.64 Å and 6 Zr (2 at 2.75 and 4 at 2.90 Å)", "Al": "4 Ga at 2.64 Å and 8 Zr at 3.20 Å [cuboctahedron]"}, "lowest_mixture_of_other_formulas": [{"formula": "ZrGaAl", "space_group": "Pnma", "share_of_atoms": 0.6, "formation_energy_eV_per_atom": -0.64, "structure_is_by_analogy": true}, {"formula": "ZrGa", "space_group": "I4_1/amd", "share_of_atoms": 0.4, "formation_energy_eV_per_atom": -0.724, "structure_is_from": "the Materials Project"}], "energy_above_that_mixture_meV_per_atom": 32}, "notes_on_the_results": {"notes": ["The crystal lies 39 meV per atom above another structure of this formula, one built by analogy with a form of Hf₂Ga₂Al, in space group Fdd2. That structure has a formation energy of −0.681 eV per atom and 18.1 Å³ per atom, and is listed with 10 atoms in its primitive cell. On its own mesh of k-points, that structure's gap is zero in r²SCAN.", "No lower state came from starting with parallel spins."]}, "run_times": {"relaxation_and_ground_state": ["The learned potential PET-MAD, first guess at the structure, which DFT may not use (10 atoms): 9 s on 4 vCPUs (AMD EPYC).", "r²SCAN single point, 5 runs (10 atoms): from 6 s (180 k-points, light settings) to 17 s (504 k-points) on 4 vCPUs (Intel Xeon), summing to 57 s.", "r²SCAN relaxation (10 atoms, 192 k-points, 4 steps): 13 s on 4 vCPUs (Intel Xeon).", "r²SCAN single point with band energies (10 atoms, 224 k-points, bands at 138 k-points): 4 s on 16 vCPUs (AMD EPYC).", "Together these used 6.3 vCPU-minutes."]}}